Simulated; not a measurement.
{"material": "Rh₃Te₂ on 4H-SiC(0001)", "family": "contacts to silicon carbide", "design": {"semiconductor": "4H-SiC", "face": "(0001)", "contact": "Rh3Te2"}, "name": "Rh₃Te₂ on 4H-SiC(0001)", "semiconductor": "4H-SiC", "semiconductor_face": "(0001)", "contact": "Rh3Te2", "contact_structure": "relaxed from COD 2310516", "contact_space_group": "Cmcm", "spin": "none, so any magnetic order is left out", "terminating_element": null, "segregated_element": null, "method": "Periodic cells of alternating semiconductor and contact, each with two interfaces and its own orientation of the contact, which takes the strain. The learned potential PET-MAD chose each cell's endings and arrangement. Our DFT code then relaxed all but the semiconductor's middle in r²SCAN (PAW, 480 eV). A barrier joins r²SCAN's Fermi level to the bulk's HSE06 band edges through the electrostatic potential in that middle, with spin–orbit coupling in the valence edge. It is the named face's, and the interface energy is the mean of that face's and the opposite one's. The interface energy is against the bulk semiconductor and the strained contact, whose strain energy is the learned potential's, at the chemical potentials given, which are in the middle of any range that is left free, and against the pure element for any added atoms. That with no reservoir has each cell at the potentials that favour it least, of those that the two crystals allow. A relaxation has settled once its forces are under 0.12 eV/Å and the next step promises under 0.03 eV, or once they are under 0.35 eV/Å and two steps have gained under 0.03 eV.", "check_against_measurements": {"summary": "This method failed its comparison with measurements on such contacts. Against 8 published barriers of cleanly laid or reacted contacts on bare 6H-SiC, it was 0.39 eV off (root mean square), and 0.18 eV too high on average. Seven more, on oxygen-covered 3C-SiC, were 0.71 eV too low. Over all 15, the difference between two contacts was 0.51 eV off, which is worse than the 0.41 eV of predicting none, and had the right sign in only 12 of 23 pairs that differ by 0.2 eV or more. Most compounds, and interface energies, are unchecked. The calculated gaps are 0.11 to 0.14 eV under the measured ones in Hara's thesis (Kyoto University). So these values are this method's, and aren't known to be a real contact's.", "properties": {}}, "notes": ["on this polar face the barrier is rough, as the potential's slope in the semiconductor's middle is followed in a straight line to the face", "every interface is clean and at 0 K; the search lets the outer 3 to 4 Å of each crystal mix, which for a reactive metal can take up most or all of the contact, as that may be only 11 Å thick", "the search is short and can miss the lowest arrangement, and the barriers have no image lowering or band bending", "the k-mesh is shifted to leave out the zone's centre, so states at a band's very edge aren't sampled; a negative barrier means that the Fermi level lies in the band, and its size is rough", "VASP supplied the band edges' small steps from the k-mesh to the true extrema, and the spin–orbit shift", "the search could add or remove outer atoms, so the element that meets the contact needn't be the one that usually ends this face"], "electron_barrier_eV": 1.55, "hole_barrier_eV": 1.59, "hse06_band_gap_eV": 3.14, "interface_energy_J_per_m2": 0.67, "interface_energy_with_no_reservoir_J_per_m2": 1.16, "values_are": "means over the cells", "cells_without_a_result": 0, "barrier_standard_error_eV": 0.19, "barrier_standard_error_is": "from the 0.27 eV by which such a contact's cells usually scatter", "chemical_potentials_against_the_elements_eV": {"Si": -0.36, "C": -0.36, "Rh": -0.23, "Te": -0.35}, "cells": [{"contact_face": "(001)", "contact_strains_percent": [-1.9, -4.3], "area_angstrom2": 65.5, "formula": "C72Rh42Si82Te27", "electron_barrier_eV": 1.64, "hole_barrier_eV": 1.49, "interface_energy_J_per_m2": 0.61, "rough_electron_barrier_at_the_opposite_face_eV": 1.07, "k_mesh": [4, 4, 1], "largest_force_eV_per_angstrom": 0.108, "relaxation_settled": true, "thickest_mixed_layer_angstrom": 1.3, "contact_atoms": 69, "contact_atoms_over_3.6_angstrom_from_the_semiconductors": 47, "structure_from_the_learned_potential": {"lattice_angstrom": [[-1.538, 7.991, 0.0], [-7.689, -2.664, 0.0], [0.997, 3.253, 45.323]], "species": ["Rh", "Te", "Te", "Te", "Rh", "Te", "Rh", "Te", "Te", "Si", "Rh", "Rh", "Rh", "Rh", "Rh", "Rh", "Rh", "Si", "Si", "Si", "Si", "Si", "Si", "Si", "Si", "C", "C", "C", "C", "C", "C", "C", "C", "Si", "Si", "Si", "Si", "Si", "Si", "Si", "Si", "C", "C", "C", "C", "C", "C", "C", "C", "Si", "Si", "Si", "Si", "Si", "Si", "Si", "Si", "C", "C", "C", "C", "C", "C", "C", "C", "Si", "Si", "Si", "Si", "Si", "Si", "Si", "Si", "C", "C", "C", "C", "C", "C", "C", "C", "Si", "Si", "Si", "Si", "Si", "Si", "Si", "Si", "C", "C", "C", "C", "C", "C", "C", "C", "Si", "Si", "Si", "Si", "Si", "Si", "Si", "Si", "C", "C", "C", "C", "C", "C", "C", "C", "Si", "Si", "Si", "Si", "Si", "Si", "Si", "Si", "C", "C", "C", "C", "C", "C", "C", "C", "Si", "Si", "Si", "Si", "Si", "Si", "Si", "Si", "C", "C", "C", "C", "C", "C", "C", "C", "Si", "Si", "Si", "Si", "Si", "Si", "Si", "Si", "C", "C", "C", "C", "C", "C", "C", "C", "Si", "Si", "Si", "Si", "Si", "Si", "Si", "Si", "Rh", "Te", "Rh", "Si", "Rh", "Te", "Rh", "Rh", "Te", "Rh", "Te", "Rh", "Te", "Rh", "Te", "Rh", "Rh", "Rh", "Te", "Te", "Te", "Rh", "Rh", "Rh", "Te", "Te", "Te", "Rh", "Rh", "Rh", "Rh", "Rh", "Rh", "Te", "Te", "Te", "Rh", "Rh", "Rh", "Rh", "Rh", "Rh", "Te", "Te", "Te", "Rh", "Rh", "Rh", "Te", "Te", "Te", "Rh", "Rh", "Rh"], "cartesian_positions_angstrom": [[-6.098, 6.109, -18.018], [-1.766, 6.476, -17.898], [-6.486, 1.783, -17.856], [-3.332, 0.381, -17.874], [-7.159, 3.977, -16.543], [-4.536, 4.914, -16.294], [-4.462, 2.371, -16.195], [-1.818, 2.688, -15.865], [-6.079, -1.442, -15.836], [-7.763, 2.675, -14.846], [-7.65, 4.763, -13.718], [-5.962, 1.695, -13.723], [-1.762, 4.218, -13.692], [-4.605, 4.48, -13.686], [-7.793, -0.889, -13.685], [-4.536, -0.83, -13.669], [-3.11, 1.694, -13.674], [-7.775, 2.731, -12.404], [-1.771, 7.859, -12.294], [-3.069, 5.588, -12.291], [-6.175, -0.064, -12.284], [-2.843, -0.122, -12.261], [-4.562, 2.712, -12.244], [-6.065, 5.391, -12.222], [-1.589, 2.535, -12.172], [-7.7, 2.666, -10.474], [-6.157, -0.015, -10.407], [-1.554, 7.98, -10.397], [-3.08, 5.345, -10.392], [-4.61, 2.666, -10.381], [-6.143, 5.332, -10.372], [-3.056, -0.01, -10.371], [-1.546, 2.65, -10.342], [-6.168, 1.777, -9.803], [-7.7, 4.435, -9.794], [-1.544, 4.453, -9.788], [-4.603, -0.881, -9.758], [-4.6, 4.448, -9.754], [-7.688, -0.911, -9.754], [-3.084, 1.756, -9.736], [-3.072, 7.099, -9.715], [-6.159, 1.774, -7.907], [-7.689, 4.432, -7.899], [-1.534, 4.442, -7.895], [-4.616, -0.888, -7.877], [-7.688, -0.894, -7.876], [-4.611, 4.44, -7.875], [-3.08, 1.773, -7.864], [-3.074, 7.101, -7.848], [-6.153, 3.548, -7.252], [-7.69, 0.887, -7.25], [-6.15, -1.784, -7.244], [-3.072, 3.554, -7.241], [-4.622, 0.888, -7.241], [-1.532, 6.212, -7.238], [-4.615, 6.215, -7.23], [-1.538, 0.886, -7.227], [-1.538, 0.889, -5.344], [-3.074, 3.553, -5.352], [-6.151, -1.78, -5.354], [-7.689, 0.888, -5.357], [-1.534, 6.213, -5.349], [-4.616, 6.215, -5.346], [-4.617, 0.888, -5.353], [-6.152, 3.55, -5.358], [-7.688, -0.888, -4.723], [-1.536, 4.439, -4.722], [-4.616, -0.889, -4.722], [-6.153, 1.776, -4.723], [-7.688, 4.438, -4.722], [-3.075, 7.102, -4.721], [-3.077, 1.776, -4.722], [-4.614, 4.438, -4.723], [-7.69, -0.888, -2.836], [-1.538, 4.44, -2.836], [-4.614, -0.888, -2.836], [-6.152, 1.776, -2.836], [-7.69, 4.44, -2.836], [-3.076, 7.103, -2.836], [-3.076, 1.776, -2.836], [-4.614, 4.44, -2.836], [-6.152, 0.0, -2.205], [-7.69, 2.664, -2.205], [-3.076, 0.0, -2.205], [-4.614, 2.664, -2.205], [-6.152, 5.327, -2.205], [0.0, 0.0, -2.205], [-1.538, 2.664, -2.205], [-3.076, 5.327, -2.205], [-6.152, 0.0, -0.312], [-7.69, 2.664, -0.312], [-3.076, 0.0, -0.312], [-4.614, 2.664, -0.312], [-6.152, 5.327, -0.312], [0.0, 0.0, -0.312], [-1.538, 2.664, -0.312], [-3.076, 5.327, -0.312], [-7.69, -0.888, 0.312], [-1.538, 4.44, 0.312], [-4.614, -0.888, 0.312], [-6.152, 1.776, 0.312], [-7.69, 4.44, 0.312], [-3.076, 7.103, 0.312], [-3.076, 1.776, 0.312], [-4.614, 4.44, 0.312], [-7.69, -0.888, 2.199], [-1.538, 4.44, 2.199], [-4.614, -0.888, 2.199], [-6.152, 1.776, 2.199], [-7.69, 4.44, 2.199], [-3.076, 7.103, 2.199], [-3.076, 1.776, 2.199], [-4.614, 4.44, 2.199], [-1.538, 0.888, 2.83], [-3.076, 3.552, 2.83], [-6.152, -1.776, 2.83], [-7.69, 0.888, 2.83], [-1.538, 6.215, 2.83], [-4.614, 6.215, 2.83], [-4.614, 0.888, 2.83], [-6.152, 3.552, 2.83], [-1.541, 0.888, 4.732], [-3.079, 3.55, 4.725], [-6.15, -1.766, 4.72], [-7.689, 0.892, 4.724], [-1.538, 6.218, 4.726], [-4.614, 6.211, 4.731], [-4.608, 0.887, 4.724], [-6.148, 3.553, 4.727], [-7.69, -0.882, 5.346], [-1.544, 4.438, 5.341], [-4.612, -0.886, 5.353], [-6.143, 1.773, 5.346], [-7.686, 4.452, 5.335], [-3.079, 7.1, 5.355], [-3.078, 1.778, 5.36], [-4.611, 4.434, 5.362], [-7.681, 4.462, 7.218], [-1.543, 4.437, 7.226], [-7.689, -0.882, 7.232], [-4.612, -0.881, 7.244], [-6.143, 1.769, 7.233], [-3.082, 1.781, 7.256], [-4.606, 4.429, 7.265], [-3.084, 7.097, 7.255], [-7.687, 2.673, 7.786], [-0.005, 0.011, 7.843], [-3.086, 0.011, 7.886], [-6.153, -0.006, 7.886], [-6.131, 5.342, 7.873], [-3.07, 5.313, 7.893], [-1.536, 2.661, 7.877], [-4.621, 2.654, 7.918], [-7.691, 2.706, 9.638], [-7.7, -2.66, 9.745], [-3.082, 0.018, 9.788], [-1.526, 2.662, 9.763], [-6.161, -0.018, 9.783], [-6.121, 5.351, 9.773], [-3.058, 5.3, 9.83], [-4.65, 2.629, 9.85], [-7.678, 4.46, 10.226], [-3.082, 7.102, 10.305], [-6.267, 1.751, 10.385], [-1.437, 4.426, 10.39], [-3.054, 1.803, 10.485], [-7.693, -0.889, 10.492], [-4.616, -0.869, 10.506], [-4.616, 4.412, 10.515], [-7.703, 1.746, 12.421], [-7.49, 4.684, 12.772], [-7.663, -1.119, 12.779], [-2.277, 4.115, 12.835], [-2.847, 1.88, 12.836], [-1.854, -0.563, 12.867], [-4.62, 4.231, 12.853], [-4.545, -0.895, 12.869], [-5.332, 1.613, 13.368], [-1.715, 5.91, 14.226], [-0.75, 2.618, 15.332], [-7.058, 2.118, 15.381], [-3.706, 4.606, 15.478], [-4.188, 0.68, 15.523], [-5.286, -1.611, 15.527], [-7.441, -1.841, 16.97], [-5.901, 4.446, 16.985], [-2.833, 2.697, 16.956], [-8.452, 3.547, 17.153], [-5.385, 1.862, 17.486], [-2.282, 0.039, 17.309], [-3.289, 5.433, 17.948], [-7.886, 0.922, 17.887], [-4.863, -0.773, 17.968], [-6.978, -0.949, 19.44], [-5.431, 5.311, 19.44], [-2.304, 3.519, 19.43], [-2.083, 7.49, 19.432], [-6.811, 3.136, 19.368], [-3.527, 1.262, 19.389], [-3.289, 5.417, 20.964], [-7.875, 0.981, 20.963], [-4.844, -0.767, 20.972], [-8.457, 3.59, 21.404], [-5.361, 1.844, 21.368], [-2.296, 0.023, 21.44], [-7.466, -1.79, 21.915], [-5.927, 4.424, 21.866], [-2.815, 2.64, 21.886], [-2.444, 6.731, 23.443], [-7.172, 2.358, 23.416], [-4.078, 0.594, 23.448], [-3.795, 4.556, 23.419], [-0.711, 2.777, 23.443], [-5.32, -1.664, 23.422], [-7.403, -1.801, 24.998], [-5.925, 4.374, 24.904], [-2.844, 2.722, 24.954], [-8.481, 3.548, 25.466], [-5.407, 1.765, 25.435], [-2.275, 0.086, 25.352], [-3.431, 5.474, 25.92], [-7.872, 0.952, 25.899], [-4.707, -0.934, 25.891]]}, "structure_relaxed_in_r2scan": {"lattice_angstrom": [[-1.538, 7.991, 0.0], [-7.689, -2.664, 0.0], [0.977, 3.293, 45.378]], "species": ["Rh", "Te", "Te", "Te", "Rh", "Te", "Rh", "Te", "Te", "Si", "Rh", "Rh", "Rh", "Rh", "Rh", "Rh", "Rh", "Si", "Si", "Si", "Si", "Si", "Si", "Si", "Si", "C", "C", "C", "C", "C", "C", "C", "C", "Si", "Si", "Si", "Si", "Si", "Si", "Si", "Si", "C", "C", "C", "C", "C", "C", "C", "C", "Si", "Si", "Si", "Si", "Si", "Si", "Si", "Si", "C", "C", "C", "C", "C", "C", "C", "C", "Si", "Si", "Si", "Si", "Si", "Si", "Si", "Si", "C", "C", "C", "C", "C", "C", "C", "C", "Si", "Si", "Si", "Si", "Si", "Si", "Si", "Si", "C", "C", "C", "C", "C", "C", "C", "C", "Si", "Si", "Si", "Si", "Si", "Si", "Si", "Si", "C", "C", "C", "C", "C", "C", "C", "C", "Si", "Si", "Si", "Si", "Si", "Si", "Si", "Si", "C", "C", "C", "C", "C", "C", "C", "C", "Si", "Si", "Si", "Si", "Si", "Si", "Si", "Si", "C", "C", "C", "C", "C", "C", "C", "C", "Si", "Si", "Si", "Si", "Si", "Si", "Si", "Si", "C", "C", "C", "C", "C", "C", "C", "C", "Si", "Si", "Si", "Si", "Si", "Si", "Si", "Si", "Rh", "Te", "Rh", "Si", "Rh", "Te", "Rh", "Rh", "Te", "Rh", "Te", "Rh", "Te", "Rh", "Te", "Rh", "Rh", "Rh", "Te", "Te", "Te", "Rh", "Rh", "Rh", "Te", "Te", "Te", "Rh", "Rh", "Rh", "Rh", "Rh", "Rh", "Te", "Te", "Te", "Rh", "Rh", "Rh", "Rh", "Rh", "Rh", "Te", "Te", "Te", "Rh", "Rh", "Rh", "Te", "Te", "Te", "Rh", "Rh", "Rh"], "cartesian_positions_angstrom": [[-6.07, 6.071, -18.036], [-1.764, 6.434, -17.898], [-6.396, 1.787, -17.876], [-3.28, 0.342, -17.901], [-7.139, 3.934, -16.592], [-4.532, 4.87, -16.284], [-4.442, 2.299, -16.183], [-1.811, 2.635, -15.84], [-6.011, -1.437, -15.85], [-7.849, 2.692, -14.903], [-7.621, 4.707, -13.71], [-6.041, 1.743, -13.722], [-1.707, 4.187, -13.686], [-4.53, 4.512, -13.653], [-7.73, -0.936, -13.674], [-4.519, -0.876, -13.66], [-3.153, 1.716, -13.674], [-7.799, 2.734, -12.366], [-1.726, 7.828, -12.284], [-2.994, 5.555, -12.277], [-6.147, -0.04, -12.3], [-2.918, -0.068, -12.257], [-4.596, 2.729, -12.248], [-6.042, 5.374, -12.214], [-1.568, 2.472, -12.192], [-7.703, 2.671, -10.446], [-6.148, -0.007, -10.413], [-1.55, 7.981, -10.385], [-3.072, 5.346, -10.381], [-4.611, 2.672, -10.379], [-6.142, 5.332, -10.364], [-3.054, -0.007, -10.365], [-1.541, 2.645, -10.354], [-6.165, 1.78, -9.801], [-7.698, 4.436, -9.784], [-1.54, 4.447, -9.784], [-4.604, -0.88, -9.762], [-4.598, 4.449, -9.754], [-7.681, -0.905, -9.763], [-3.082, 1.764, -9.743], [-3.066, 7.101, -9.716], [-6.158, 1.778, -7.901], [-7.69, 4.437, -7.889], [-1.534, 4.441, -7.888], [-4.617, -0.884, -7.876], [-7.686, -0.89, -7.877], [-4.612, 4.443, -7.871], [-3.081, 1.778, -7.865], [-3.074, 7.106, -7.847], [-6.154, 3.551, -7.25], [-7.689, 0.889, -7.25], [-6.151, -1.78, -7.243], [-3.073, 3.557, -7.241], [-4.622, 0.891, -7.243], [-1.533, 6.213, -7.237], [-4.616, 6.218, -7.233], [-1.538, 0.892, -7.232], [-1.54, 0.892, -5.344], [-3.075, 3.555, -5.35], [-6.152, -1.777, -5.351], [-7.69, 0.889, -5.354], [-1.537, 6.215, -5.347], [-4.618, 6.218, -5.346], [-4.618, 0.891, -5.351], [-6.152, 3.552, -5.355], [-7.689, -0.887, -4.722], [-1.537, 4.44, -4.722], [-4.617, -0.886, -4.721], [-6.154, 1.778, -4.723], [-7.689, 4.439, -4.722], [-3.076, 7.105, -4.721], [-3.078, 1.779, -4.722], [-4.615, 4.441, -4.723], [-7.69, -0.888, -2.836], [-1.538, 4.44, -2.836], [-4.614, -0.888, -2.836], [-6.152, 1.776, -2.836], [-7.69, 4.44, -2.836], [-3.076, 7.103, -2.836], [-3.076, 1.776, -2.836], [-4.614, 4.44, -2.836], [-6.152, 0.0, -2.205], [-7.69, 2.664, -2.205], [-3.076, 0.0, -2.205], [-4.614, 2.664, -2.205], [-6.152, 5.327, -2.205], [0.0, 0.0, -2.205], [-1.538, 2.664, -2.205], [-3.076, 5.327, -2.205], [-6.152, 0.0, -0.312], [-7.69, 2.664, -0.312], [-3.076, 0.0, -0.312], [-4.614, 2.664, -0.312], [-6.152, 5.327, -0.312], [0.0, 0.0, -0.312], [-1.538, 2.664, -0.312], [-3.076, 5.327, -0.312], [-7.69, -0.888, 0.312], [-1.538, 4.44, 0.312], [-4.614, -0.888, 0.312], [-6.152, 1.776, 0.312], [-7.69, 4.44, 0.312], [-3.076, 7.103, 0.312], [-3.076, 1.776, 0.312], [-4.614, 4.44, 0.312], [-7.69, -0.888, 2.199], [-1.538, 4.44, 2.199], [-4.614, -0.888, 2.199], [-6.152, 1.776, 2.199], [-7.69, 4.44, 2.199], [-3.076, 7.103, 2.199], [-3.076, 1.776, 2.199], [-4.614, 4.44, 2.199], [-1.538, 0.888, 2.83], [-3.076, 3.552, 2.83], [-6.152, -1.776, 2.83], [-7.69, 0.888, 2.83], [-1.538, 6.215, 2.83], [-4.614, 6.215, 2.83], [-4.614, 0.888, 2.83], [-6.152, 3.552, 2.83], [-1.543, 0.888, 4.728], [-3.082, 3.55, 4.721], [-6.153, -1.769, 4.716], [-7.693, 0.89, 4.721], [-1.542, 6.217, 4.722], [-4.616, 6.212, 4.727], [-4.612, 0.887, 4.72], [-6.152, 3.55, 4.724], [-7.692, -0.885, 5.346], [-1.548, 4.438, 5.342], [-4.615, -0.886, 5.351], [-6.149, 1.771, 5.346], [-7.69, 4.45, 5.334], [-3.082, 7.101, 5.354], [-3.082, 1.778, 5.358], [-4.615, 4.435, 5.358], [-7.688, 4.46, 7.211], [-1.549, 4.436, 7.224], [-7.693, -0.886, 7.23], [-4.616, -0.882, 7.238], [-6.151, 1.765, 7.229], [-3.087, 1.778, 7.249], [-4.613, 4.431, 7.255], [-3.089, 7.099, 7.248], [-7.693, 2.674, 7.792], [-0.01, 0.007, 7.847], [-3.091, 0.008, 7.889], [-6.156, -0.009, 7.89], [-6.139, 5.34, 7.87], [-3.077, 5.317, 7.889], [-1.54, 2.658, 7.871], [-4.629, 2.653, 7.905], [-7.697, 2.704, 9.645], [-7.704, -2.66, 9.746], [-3.085, 0.013, 9.794], [-1.53, 2.658, 9.75], [-6.159, -0.021, 9.792], [-6.127, 5.343, 9.765], [-3.069, 5.3, 9.823], [-4.648, 2.63, 9.827], [-7.682, 4.459, 10.234], [-3.087, 7.1, 10.311], [-6.258, 1.754, 10.389], [-1.456, 4.424, 10.372], [-3.059, 1.801, 10.466], [-7.699, -0.893, 10.483], [-4.616, -0.887, 10.508], [-4.625, 4.401, 10.503], [-7.623, 1.83, 12.448], [-7.47, 4.687, 12.772], [-7.703, -1.08, 12.777], [-2.201, 4.081, 12.761], [-2.877, 1.888, 12.811], [-1.825, -0.535, 12.877], [-4.591, 4.214, 12.844], [-4.558, -0.998, 12.904], [-5.324, 1.524, 13.371], [-1.75, 5.831, 14.187], [-0.713, 2.616, 15.399], [-7.027, 2.111, 15.436], [-3.696, 4.561, 15.474], [-4.149, 0.678, 15.529], [-5.234, -1.632, 15.567], [-7.371, -1.835, 17.024], [-5.874, 4.445, 17.056], [-2.825, 2.688, 16.992], [-8.411, 3.546, 17.194], [-5.344, 1.858, 17.522], [-2.224, 0.044, 17.322], [-3.25, 5.432, 17.923], [-7.858, 0.907, 17.885], [-4.825, -0.79, 17.993], [-6.938, -0.932, 19.477], [-5.385, 5.324, 19.475], [-2.26, 3.539, 19.442], [-2.052, 7.486, 19.451], [-6.796, 3.133, 19.396], [-3.482, 1.254, 19.418], [-3.255, 5.416, 21.016], [-7.868, 0.96, 21.029], [-4.833, -0.795, 21.037], [-8.422, 3.582, 21.449], [-5.349, 1.824, 21.379], [-2.271, 0.01, 21.456], [-7.452, -1.813, 21.927], [-5.884, 4.401, 21.872], [-2.822, 2.649, 21.897], [-2.454, 6.733, 23.48], [-7.151, 2.325, 23.464], [-4.059, 0.568, 23.487], [-3.796, 4.519, 23.46], [-0.718, 2.728, 23.465], [-5.319, -1.714, 23.479], [-7.395, -1.827, 25.071], [-5.916, 4.359, 24.98], [-2.813, 2.688, 25.0], [-8.462, 3.522, 25.481], [-5.386, 1.755, 25.473], [-2.26, 0.067, 25.395], [-3.371, 5.469, 25.92], [-7.834, 0.921, 25.868], [-4.687, -0.867, 25.905]]}}, {"contact_face": "(001)", "contact_strains_percent": [-0.1, -5.9], "area_angstrom2": 65.5, "formula": "C72Rh40Si81Te24", "electron_barrier_eV": 1.46, "hole_barrier_eV": 1.68, "interface_energy_J_per_m2": 0.73, "rough_electron_barrier_at_the_opposite_face_eV": 1.14, "k_mesh": [4, 4, 1], "largest_force_eV_per_angstrom": 0.098, "relaxation_settled": true, "thickest_mixed_layer_angstrom": 0.4, "contact_atoms": 64, "contact_atoms_over_3.6_angstrom_from_the_semiconductors": 48, "structure_from_the_learned_potential": {"lattice_angstrom": [[-6.152, 0.0, 0.0], [3.076, -10.655, 0.0], [-3.84, 4.216, 43.261]], "species": ["Rh", "Rh", "Rh", "Te", "Te", "Te", "Rh", "Rh", "Rh", "Rh", "Rh", "Rh", "Rh", "Si", "Si", "Si", "Si", "Si", "Si", "Si", "Si", "C", "C", "C", "C", "C", "C", "C", "C", "Si", "Si", "Si", "Si", "Si", "Si", "Si", "Si", "C", "C", "C", "C", "C", "C", "C", "C", "Si", "Si", "Si", "Si", "Si", "Si", "Si", "Si", "C", "C", "C", "C", "C", "C", "C", "C", "Si", "Si", "Si", "Si", "Si", "Si", "Si", "Si", "C", "C", "C", "C", "C", "C", "C", "C", "Si", "Si", "Si", "Si", "Si", "Si", "Si", "Si", "C", "C", "C", "C", "C", "C", "C", "C", "Si", "Si", "Si", "Si", "Si", "Si", "Si", "Si", "C", "C", "C", "C", "C", "C", "C", "C", "Si", "Si", "Si", "Si", "Si", "Si", "Si", "Si", "C", "C", "C", "C", "C", "C", "C", "C", "Si", "Si", "Si", "Si", "Si", "Si", "Si", "Si", "C", "C", "C", "C", "C", "C", "C", "C", "Si", "Si", "Si", "Si", "Si", "Si", "Si", "Si", "C", "C", "C", "C", "C", "C", "C", "C", "Si", "Si", "Si", "Si", "Si", "Si", "Si", "Si", "Rh", "Si", "Rh", "Rh", "Rh", "Rh", "Te", "Te", "Te", "Rh", "Rh", "Te", "Rh", "Rh", "Te", "Te", "Rh", "Rh", "Rh", "Te", "Te", "Te", "Rh", "Rh", "Rh", "Rh", "Rh", "Rh", "Te", "Te", "Te", "Rh", "Rh", "Rh", "Te", "Te", "Te", "Rh", "Rh", "Rh", "Te", "Te", "Te", "Rh", "Rh", "Rh", "Rh", "Rh", "Rh", "Te", "Te", "Te"], "cartesian_positions_angstrom": [[-4.243, -4.617, -17.419], [-3.191, -8.247, -17.394], [-5.23, -1.088, -17.365], [-3.585, -2.532, -15.951], [-2.781, -6.154, -15.913], [-1.522, -9.641, -15.893], [-4.613, -0.996, -13.698], [-0.073, -8.897, -13.688], [-3.05, -8.926, -13.68], [1.604, -6.136, -13.662], [-1.578, -1.026, -13.654], [-1.522, -6.101, -13.614], [-3.074, -3.498, -13.58], [1.509, -7.976, -12.312], [-0.031, -0.071, -12.299], [-3.081, -0.039, -12.295], [0.049, -5.092, -12.267], [-1.541, -7.928, -12.266], [-4.858, -2.816, -12.263], [-1.306, -2.822, -12.255], [-3.064, -5.275, -12.183], [1.531, -7.984, -10.418], [-0.008, -0.008, -10.419], [-3.081, -0.012, -10.416], [-1.543, -7.986, -10.397], [-4.63, -2.677, -10.38], [0.01, -5.313, -10.372], [-1.52, -2.682, -10.374], [-3.076, -5.33, -10.344], [-3.086, -8.881, -9.787], [-0.001, -8.882, -9.784], [-4.622, -0.902, -9.78], [-1.539, -0.904, -9.777], [-3.077, -3.542, -9.758], [-1.523, -6.208, -9.753], [1.529, -6.216, -9.752], [0.004, -3.558, -9.706], [-3.079, -8.881, -7.898], [-0.001, -8.882, -7.896], [-4.617, -0.887, -7.89], [-1.54, -0.888, -7.888], [-1.535, -6.219, -7.872], [-3.077, -3.553, -7.871], [1.538, -6.221, -7.871], [0.0, -3.554, -7.841], [-1.54, -9.768, -7.252], [1.537, -9.769, -7.251], [-3.078, -1.776, -7.244], [-3.075, -7.108, -7.242], [0.001, -7.108, -7.238], [-0.001, -1.774, -7.236], [-1.54, -4.442, -7.227], [-4.611, -4.444, -7.227], [1.538, -9.767, -5.358], [0.0, -7.106, -5.349], [-1.54, -4.442, -5.342], [-1.538, -9.767, -5.359], [-3.075, -7.107, -5.352], [-4.612, -4.442, -5.342], [-0.0, -1.772, -5.348], [-3.076, -1.774, -5.353], [-3.076, -8.881, -4.724], [1.539, -6.218, -4.721], [-0.0, -3.552, -4.721], [-0.0, -8.881, -4.724], [-1.538, -6.218, -4.721], [-3.076, -3.551, -4.719], [-4.614, -0.887, -4.723], [-1.539, -0.887, -4.723], [-3.076, -8.879, -2.836], [1.538, -6.215, -2.836], [0.0, -3.552, -2.836], [0.0, -8.879, -2.836], [-1.538, -6.215, -2.836], [-3.076, -3.552, -2.836], [-4.614, -0.888, -2.836], [-1.538, -0.888, -2.836], [-1.538, -7.991, -2.205], [-3.076, -5.327, -2.205], [-4.614, -2.664, -2.205], [1.538, -7.991, -2.205], [0.0, -5.327, -2.205], [-1.538, -2.664, -2.205], [-3.076, 0.0, -2.205], [0.0, 0.0, -2.205], [-1.538, -7.991, -0.312], [-3.076, -5.327, -0.312], [-4.614, -2.664, -0.312], [1.538, -7.991, -0.312], [0.0, -5.327, -0.312], [-1.538, -2.664, -0.312], [-3.076, 0.0, -0.312], [0.0, 0.0, -0.312], [-3.076, -8.879, 0.312], [1.538, -6.215, 0.312], [0.0, -3.552, 0.312], [0.0, -8.879, 0.312], [-1.538, -6.215, 0.312], [-3.076, -3.552, 0.312], [-4.614, -0.888, 0.312], [-1.538, -0.888, 0.312], [-3.076, -8.879, 2.199], [1.538, -6.215, 2.199], [0.0, -3.552, 2.199], [0.0, -8.879, 2.199], [-1.538, -6.215, 2.199], [-3.076, -3.552, 2.199], [-4.614, -0.888, 2.199], [-1.538, -0.888, 2.199], [1.538, -9.767, 2.83], [0.0, -7.103, 2.83], [-1.538, -4.44, 2.83], [-1.538, -9.767, 2.83], [-3.076, -7.103, 2.83], [-4.614, -4.44, 2.83], [0.0, -1.776, 2.83], [-3.076, -1.776, 2.83], [1.537, -9.764, 4.728], [0.002, -7.104, 4.731], [-1.54, -4.439, 4.726], [-1.534, -9.768, 4.729], [-3.072, -7.106, 4.722], [-4.614, -4.438, 4.725], [-0.002, -1.768, 4.728], [-3.077, -1.774, 4.73], [-3.073, -8.883, 5.347], [1.544, -6.217, 5.34], [-0.002, -3.543, 5.339], [0.0, -8.882, 5.358], [-1.539, -6.216, 5.346], [-3.078, -3.55, 5.352], [-4.612, -0.886, 5.36], [-1.543, -0.882, 5.358], [-0.006, -3.536, 7.218], [1.55, -6.22, 7.231], [-3.069, -8.887, 7.236], [-1.536, -6.216, 7.241], [-1.548, -0.877, 7.25], [-4.613, -0.884, 7.255], [-3.082, -3.55, 7.25], [0.001, -8.882, 7.26], [0.012, -5.308, 7.825], [1.554, -8.0, 7.853], [-3.07, -5.326, 7.864], [-1.539, -2.65, 7.867], [-1.544, -7.995, 7.876], [-4.63, -2.658, 7.876], [-0.004, -0.005, 7.89], [-3.083, -0.005, 7.916], [0.04, -5.289, 9.684], [-1.552, -2.647, 9.753], [-0.01, -0.021, 9.77], [1.602, -8.022, 9.75], [-4.644, -2.672, 9.78], [-1.544, -7.987, 9.786], [-3.06, -5.329, 9.817], [-3.098, 0.003, 9.858], [-3.083, -3.531, 10.303], [1.526, -6.225, 10.319], [0.016, -8.837, 10.331], [-1.468, -6.194, 10.351], [-3.04, -8.941, 10.499], [-4.664, -0.912, 10.487], [-0.037, -3.54, 10.48], [-1.524, -0.89, 10.508], [1.1, -7.662, 12.102], [-0.446, -5.874, 12.435], [-4.906, -1.218, 12.773], [-2.957, -9.381, 12.816], [-0.452, -3.561, 12.796], [-1.584, -0.955, 12.827], [-3.13, -3.204, 12.889], [-0.377, -9.716, 13.242], [-2.528, -6.924, 13.615], [1.534, -5.376, 13.819], [-2.329, -4.474, 15.278], [-0.744, -0.038, 15.321], [-1.394, -8.464, 15.404], [-3.275, -0.638, 15.431], [0.1, -3.638, 15.352], [0.888, -7.302, 15.481], [-3.613, -8.634, 16.985], [-5.546, -1.59, 16.893], [-4.592, -5.146, 16.898], [-1.186, -9.977, 17.575], [-3.173, -2.758, 17.126], [-2.257, -6.324, 17.322], [0.06, -7.476, 17.925], [-1.85, -0.43, 17.873], [-0.897, -3.967, 17.801], [-2.102, -8.244, 19.424], [-4.047, -1.382, 19.336], [-3.122, -4.59, 19.34], [1.634, -9.001, 19.422], [-0.365, -1.94, 19.379], [0.643, -5.413, 19.381], [0.119, -7.509, 20.938], [-1.928, -0.445, 20.912], [-0.899, -3.991, 20.93], [-1.189, -9.898, 21.416], [-3.225, -2.809, 21.44], [-2.23, -6.325, 21.352], [-3.547, -8.704, 21.87], [-5.584, -1.601, 21.838], [-4.561, -5.139, 21.847], [1.068, -7.221, 23.389], [-0.979, -0.146, 23.37], [0.047, -3.678, 23.393], [-1.339, -7.966, 23.414], [-3.391, -0.912, 23.41], [-2.35, -4.478, 23.424], [-3.557, -8.71, 24.864], [-5.63, -1.61, 24.918], [-4.578, -5.16, 24.888], [-1.165, -9.872, 25.341], [-3.218, -2.779, 25.368], [-2.182, -6.34, 25.403]]}, "structure_relaxed_in_r2scan": {"lattice_angstrom": [[-6.152, 0.0, 0.0], [3.076, -10.655, 0.0], [-3.899, 4.18, 43.21]], "species": ["Rh", "Rh", "Rh", "Te", "Te", "Te", "Rh", "Rh", "Rh", "Rh", "Rh", "Rh", "Rh", "Si", "Si", "Si", "Si", "Si", "Si", "Si", "Si", "C", "C", "C", "C", "C", "C", "C", "C", "Si", "Si", "Si", "Si", "Si", "Si", "Si", "Si", "C", "C", "C", "C", "C", "C", "C", "C", "Si", "Si", "Si", "Si", "Si", "Si", "Si", "Si", "C", "C", "C", "C", "C", "C", "C", "C", "Si", "Si", "Si", "Si", "Si", "Si", "Si", "Si", "C", "C", "C", "C", "C", "C", "C", "C", "Si", "Si", "Si", "Si", "Si", "Si", "Si", "Si", "C", "C", "C", "C", "C", "C", "C", "C", "Si", "Si", "Si", "Si", "Si", "Si", "Si", "Si", "C", "C", "C", "C", "C", "C", "C", "C", "Si", "Si", "Si", "Si", "Si", "Si", "Si", "Si", "C", "C", "C", "C", "C", "C", "C", "C", "Si", "Si", "Si", "Si", "Si", "Si", "Si", "Si", "C", "C", "C", "C", "C", "C", "C", "C", "Si", "Si", "Si", "Si", "Si", "Si", "Si", "Si", "C", "C", "C", "C", "C", "C", "C", "C", "Si", "Si", "Si", "Si", "Si", "Si", "Si", "Si", "Rh", "Si", "Rh", "Rh", "Rh", "Rh", "Te", "Te", "Te", "Rh", "Rh", "Te", "Rh", "Rh", "Te", "Te", "Rh", "Rh", "Rh", "Te", "Te", "Te", "Rh", "Rh", "Rh", "Rh", "Rh", "Rh", "Te", "Te", "Te", "Rh", "Rh", "Rh", "Te", "Te", "Te", "Rh", "Rh", "Rh", "Te", "Te", "Te", "Rh", "Rh", "Rh", "Rh", "Rh", "Rh", "Te", "Te", "Te"], "cartesian_positions_angstrom": [[-4.197, -4.555, -17.347], [-3.17, -8.192, -17.32], [-5.189, -1.078, -17.327], [-3.442, -2.411, -15.893], [-2.73, -6.094, -15.871], [-1.487, -9.592, -15.874], [-4.615, -0.959, -13.71], [-0.102, -8.884, -13.681], [-3.042, -8.858, -13.702], [1.588, -6.112, -13.656], [-1.585, -1.057, -13.655], [-1.515, -6.065, -13.58], [-3.089, -3.526, -13.576], [1.498, -7.973, -12.325], [-0.048, -0.043, -12.334], [-3.072, -0.04, -12.304], [0.054, -5.104, -12.256], [-1.55, -7.916, -12.255], [-4.829, -2.786, -12.266], [-1.346, -2.83, -12.256], [-3.082, -5.285, -12.171], [1.527, -7.983, -10.423], [-0.01, -0.002, -10.436], [-3.08, -0.016, -10.422], [-1.545, -7.984, -10.39], [-4.634, -2.674, -10.377], [0.01, -5.309, -10.361], [-1.523, -2.689, -10.37], [-3.082, -5.332, -10.333], [-3.089, -8.881, -9.796], [-0.003, -8.886, -9.792], [-4.626, -0.895, -9.793], [-1.538, -0.903, -9.791], [-3.082, -3.545, -9.758], [-1.526, -6.21, -9.752], [1.526, -6.221, -9.751], [0.002, -3.557, -9.705], [-3.082, -8.885, -7.9], [-0.002, -8.886, -7.897], [-4.62, -0.89, -7.897], [-1.54, -0.893, -7.895], [-1.537, -6.221, -7.869], [-3.08, -3.555, -7.87], [1.535, -6.225, -7.868], [-0.001, -3.556, -7.84], [-1.542, -9.772, -7.259], [1.535, -9.774, -7.257], [-3.08, -1.778, -7.25], [-3.078, -7.114, -7.246], [-0.002, -7.114, -7.242], [-0.002, -1.775, -7.241], [-1.543, -4.446, -7.23], [-4.613, -4.448, -7.23], [1.536, -9.772, -5.36], [-0.002, -7.111, -5.35], [-1.542, -4.447, -5.343], [-1.54, -9.771, -5.36], [-3.077, -7.112, -5.353], [-4.614, -4.447, -5.343], [-0.002, -1.778, -5.35], [-3.078, -1.779, -5.355], [-3.078, -8.884, -4.726], [1.537, -6.222, -4.722], [-0.002, -3.555, -4.722], [-0.002, -8.884, -4.726], [-1.54, -6.222, -4.722], [-3.078, -3.554, -4.721], [-4.615, -0.89, -4.725], [-1.54, -0.89, -4.725], [-3.076, -8.879, -2.836], [1.538, -6.215, -2.836], [0.0, -3.552, -2.836], [0.0, -8.879, -2.836], [-1.538, -6.215, -2.836], [-3.076, -3.552, -2.836], [-4.614, -0.888, -2.836], [-1.538, -0.888, -2.836], [-1.538, -7.991, -2.205], [-3.076, -5.327, -2.205], [-4.614, -2.664, -2.205], [1.538, -7.991, -2.205], [0.0, -5.327, -2.205], [-1.538, -2.664, -2.205], [-3.076, 0.0, -2.205], [0.0, 0.0, -2.205], [-1.538, -7.991, -0.312], [-3.076, -5.327, -0.312], [-4.614, -2.664, -0.312], [1.538, -7.991, -0.312], [0.0, -5.327, -0.312], [-1.538, -2.664, -0.312], [-3.076, 0.0, -0.312], [0.0, 0.0, -0.312], [-3.076, -8.879, 0.312], [1.538, -6.215, 0.312], [0.0, -3.552, 0.312], [0.0, -8.879, 0.312], [-1.538, -6.215, 0.312], [-3.076, -3.552, 0.312], [-4.614, -0.888, 0.312], [-1.538, -0.888, 0.312], [-3.076, -8.879, 2.199], [1.538, -6.215, 2.199], [0.0, -3.552, 2.199], [0.0, -8.879, 2.199], [-1.538, -6.215, 2.199], [-3.076, -3.552, 2.199], [-4.614, -0.888, 2.199], [-1.538, -0.888, 2.199], [1.538, -9.767, 2.83], [0.0, -7.103, 2.83], [-1.538, -4.44, 2.83], [-1.538, -9.767, 2.83], [-3.076, -7.103, 2.83], [-4.614, -4.44, 2.83], [0.0, -1.776, 2.83], [-3.076, -1.776, 2.83], [1.536, -9.768, 4.725], [0.001, -7.108, 4.728], [-1.541, -4.442, 4.719], [-1.538, -9.769, 4.727], [-3.074, -7.108, 4.717], [-4.615, -4.442, 4.72], [-0.003, -1.77, 4.723], [-3.078, -1.779, 4.723], [-3.077, -8.881, 5.348], [1.544, -6.22, 5.342], [-0.004, -3.545, 5.337], [-0.001, -8.883, 5.358], [-1.54, -6.216, 5.343], [-3.079, -3.553, 5.348], [-4.612, -0.889, 5.357], [-1.545, -0.886, 5.356], [-0.008, -3.54, 7.209], [1.55, -6.224, 7.23], [-3.077, -8.884, 7.236], [-1.537, -6.216, 7.232], [-1.551, -0.882, 7.244], [-4.613, -0.89, 7.247], [-3.082, -3.553, 7.237], [-0.001, -8.884, 7.26], [0.011, -5.309, 7.821], [1.546, -7.999, 7.862], [-3.068, -5.324, 7.865], [-1.541, -2.656, 7.866], [-1.548, -7.991, 7.872], [-4.63, -2.667, 7.87], [-0.005, -0.009, 7.877], [-3.085, -0.009, 7.918], [0.032, -5.293, 9.67], [-1.55, -2.653, 9.75], [-0.003, -0.026, 9.746], [1.594, -8.021, 9.776], [-4.642, -2.681, 9.764], [-1.548, -7.983, 9.77], [-3.054, -5.322, 9.807], [-3.097, -0.004, 9.861], [-3.086, -3.528, 10.308], [1.527, -6.197, 10.299], [-0.008, -8.845, 10.325], [-1.465, -6.196, 10.363], [-3.03, -8.95, 10.474], [-4.67, -0.93, 10.48], [-0.036, -3.556, 10.468], [-1.514, -0.897, 10.493], [1.168, -7.664, 12.038], [-0.45, -5.931, 12.458], [-4.924, -1.3, 12.759], [-2.932, -9.413, 12.742], [-0.405, -3.572, 12.801], [-1.458, -0.948, 12.804], [-3.056, -3.195, 12.902], [-0.387, -9.81, 13.206], [-2.521, -6.966, 13.686], [1.513, -5.444, 13.843], [-2.34, -4.467, 15.272], [-0.715, 0.055, 15.4], [-1.448, -8.712, 15.332], [-3.249, -0.655, 15.409], [0.106, -3.62, 15.345], [0.789, -7.327, 15.562], [-3.627, -8.541, 17.032], [-5.528, -1.565, 16.899], [-4.609, -5.137, 16.899], [-1.148, -9.988, 17.627], [-3.168, -2.754, 17.136], [-2.288, -6.256, 17.453], [0.071, -7.439, 18.021], [-1.825, -0.415, 17.871], [-0.887, -3.948, 17.765], [-2.094, -8.232, 19.472], [-4.029, -1.43, 19.332], [-3.156, -4.451, 19.328], [1.641, -9.009, 19.452], [-0.374, -1.949, 19.391], [0.635, -5.367, 19.413], [0.14, -7.51, 20.989], [-1.939, -0.435, 20.96], [-0.907, -3.991, 20.993], [-1.176, -9.874, 21.474], [-3.219, -2.782, 21.503], [-2.204, -6.32, 21.427], [-3.522, -8.698, 21.894], [-5.569, -1.571, 21.834], [-4.524, -5.127, 21.859], [1.102, -7.214, 23.417], [-0.964, -0.138, 23.399], [0.07, -3.661, 23.417], [-1.308, -7.992, 23.472], [-3.392, -0.871, 23.488], [-2.327, -4.487, 23.494], [-3.554, -8.719, 24.853], [-5.663, -1.615, 24.918], [-4.604, -5.158, 24.88], [-1.173, -9.86, 25.473], [-3.247, -2.765, 25.416], [-2.191, -6.339, 25.484]]}}], "notes_on_the_results": {"notes": ["the search could add or remove atoms at the chemical potentials given, as if from a reservoir, and the interface energy includes what that gained; had the two crystals been their only source, with pure elements left over, the same cells would give 1.16 J/m², or less if those elements reacted in turn"]}, "run_times": ["structure search with the learned potential PET-MAD, 2 runs (217 to 223 atoms): 1,075 to 1,081 s each on 16 vCPUs (AMD EPYC).", "r²SCAN relaxation in our DFT code, 2 runs (217 to 223 atoms): 322 to 560 s each on 16 vCPUs (AMD EPYC, Intel Xeon).", "r²SCAN single point in our DFT code (223 atoms): 2,458 s on 16 vCPUs (AMD EPYC).", "r²SCAN single point in our DFT code (217 atoms): 441 s on 16 vCPUs (Intel Xeon)."]}